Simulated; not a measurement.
{"material": "amorphous SiO₂/largely crystalline HfO₂ with an oxide layer of 75% Al and 25% Ti", "family": "dipole layers between amorphous silica and largely crystalline hafnia", "design": {"dopant": "Al", "codopant": "Ti", "share": 25}, "added_cations_1e14_per_cm2": {"Al": 5.44, "Ti": 1.81}, "method": "Learned potentials made this structure. NEP89 quenched the two films, and PET-MAD relaxed them, and then, with every mass set to 25 u, melted the middle of the stack at 5000 K, held it at 3200 K for 4.5 ps, cooled it to 1400 K in 9 ps and then to 100 K, and relaxed it. r²SCAN at 500 eV (PAW, Γ point, dipole correction) then relaxed it for up to 12 steps, towards 0.12 eV/Å. Atoms tagged 0 stayed where the potentials put them, and those tagged 2 moved as one body. The undoped stacks' and crystalline oxides' values were calculated beforehand in the DFT code, with the same PAW files. A threshold shift is the vacuum step of a blank, which is the same stack with a layer of HfO₂, less this stack's.", "check_against_measurements": "This method missed its check: for six elements, differences between mean shifts were 0.32 V off, where 0.25 was allowed and predicting no change gives 0.44. That supports a large change's direction, and not its size. The other quantities are unchecked. Measured with Al alone, in other stacks: +40 mV for each 10¹⁴/cm² (Suarez-Segovia et al., IEEE Electron Device Letters), and +0.12 V for 0.56 nm of its oxide (Zheng et al., IEEE Transactions on Electron Devices, 2022). Measured with Ti alone, in other stacks: about +0.25 V for 1 nm of its oxide (Maeng et al., Applied Physics Letters 96, 082905, 2010).", "limits": "There is no silicon channel, gate metal or fixed charge, and the layer was put at the interface by hand. The potentials have no explicit long-range electrostatics. PET-MAD's energies favour large dipoles more than r²SCAN's do, so it probably exaggerates differences between layers. The slab's free faces can set its gap. The melt's height is fixed by an assumed volume for each oxide, which the added thickness mostly repeats.", "note": "This is one small glass. Its step scatters from glass to glass by 0.6 to 1.2 V, depending on the layer, so only the mean of many is a prediction. A state's shares are as the DFT code divides it among the atoms, and another division would give other shares.", "zero_of_the_shifts": "The blank only adds HfO₂ to HfO₂, which should shift nothing, yet its vacuum step lies 0.26 ± 0.05 V from that of the stack with no layer, for an unknown cause. So the zero of these shifts is unsure by about that much, and those from the blank were mostly more negative than the measured ones.", "threshold_shift_of_all_cells_V": {"mean": 0.167, "standard_error": 0.069, "cells": 128, "mean_from_the_stack_with_no_layer": 0.431}, "r2SCAN": {"vacuum_step_hafnia_less_silica_eV": -0.206, "slab_gap_eV": 2.842, "highest_filled_state_shares": {"O": 0.95, "Si": 0.0, "Hf": 0.05, "Al": 0.0, "Ti": 0.0}, "lowest_empty_state_shares": {"O": 0.23, "Si": 0.01, "Hf": 0.05, "Al": 0.0, "Ti": 0.7}, "threshold_shift_V": -1.176, "largest_force_left_eV_per_angstrom": 0.082, "dopants": {"Al": {"effective_coordination_number": 4.48, "oxygen_bond_angstrom": 1.831, "share_of_its_oxygens_on_Si": 0.19, "share_of_its_oxygens_on_Hf": 0.81}, "Ti": {"effective_coordination_number": 4.31, "oxygen_bond_angstrom": 1.886, "share_of_its_oxygens_on_Si": 0.33, "share_of_its_oxygens_on_Hf": 0.78}}, "Si_O_Si_bridges": 42, "oxygens_on_one_Si": 12, "O_O_bonds": 0}, "structure_from_the_learned_potentials": {"cell_angstrom": [10.5, 10.5, 29.0], "elements": "O O O O O O O O Si O Si O O O Si O Si O O Si O Si O O Si Si Si O O O Si O O O Si O Si O O O Si O O O O O O O O Si Si Si Si O Si O O O O Si O O Si O Si O Si O O O Si Si Hf O O Hf Hf O O O O Hf O O O O O Hf O Hf O O O O Hf O O Hf O Hf O Hf O O O O O O Hf O O O O Hf Hf Hf O Hf O O Hf O O O Hf O Hf O O O Hf Hf O O Hf O Hf O O O Hf O Hf O O O Al Al O Al O Ti O Al O Al O O O O Ti O O O Al", "tags": "001010101101101100101000000111100101010101101000101000101111001110101011212122221212212111121121211212122211222212112122112122122122112111121211111111111111111111111", "positions_angstrom": [[5.346, 7.885, 5.706], [6.791, 5.822, 6.107], [1.538, 9.406, 14.913], [0.037, 2.566, 6.922], [2.47, 5.232, 10.802], [3.437, 4.273, 8.341], [8.228, 4.325, 12.17], [1.665, 0.792, 5.954], [5.213, 9.464, 11.764], [7.34, 2.368, 10.317], [1.586, 2.216, 6.716], [7.168, 4.908, 9.999], [10.078, 9.071, 10.552], [2.336, 8.826, 7.452], [8.16, 1.175, 9.608], [1.595, 3.072, 10.048], [7.77, 0.373, 6.554], [4.191, 5.452, 6.082], [5.725, 3.344, 11.908], [1.474, 7.513, 7.929], [3.366, 2.753, 12.526], [8.383, 5.905, 6.376], [7.542, 0.557, 8.15], [5.347, 9.317, 7.902], [9.937, 8.491, 6.166], [5.214, 8.133, 9.017], [2.143, 9.734, 6.091], [0.346, 2.985, 12.101], [6.206, 9.024, 12.965], [3.759, 7.739, 9.687], [9.238, 9.925, 11.654], [5.153, 6.782, 8.101], [8.458, 3.424, 8.241], [9.754, 1.692, 9.777], [2.932, 2.97, 9.156], [3.775, 8.769, 12.132], [5.375, 6.476, 6.504], [5.013, 0.613, 11.754], [8.534, 5.994, 8.001], [1.318, 7.726, 11.949], [9.028, 3.075, 6.743], [8.914, 2.361, 13.757], [9.854, 4.367, 9.974], [8.937, 9.77, 6.255], [9.531, 6.559, 11.103], [9.098, 7.178, 5.629], [3.725, 9.862, 5.65], [1.899, 6.135, 7.149], [8.042, 0.006, 10.738], [8.52, 4.809, 9.111], [7.484, 8.179, 13.477], [2.922, 4.879, 6.91], [5.168, 9.394, 6.274], [10.449, 7.977, 7.62], [10.292, 1.83, 13.239], [0.84, 8.941, 5.387], [5.871, 8.798, 10.374], [10.223, 0.523, 12.291], [8.766, 9.02, 12.904], [0.053, 2.964, 10.422], [6.382, 10.398, 5.841], [2.355, 1.893, 8.102], [0.193, 7.621, 10.778], [4.137, 2.377, 10.032], [6.851, 1.583, 16.497], [8.192, 1.866, 6.046], [4.582, 2.197, 11.594], [2.261, 3.598, 6.118], [1.253, 7.239, 9.554], [8.988, 4.465, 5.891], [8.946, 5.778, 12.463], [7.095, 3.731, 11.163], [3.899, 2.359, 23.188], [3.096, 1.603, 15.771], [2.61, 4.112, 23.558], [2.532, 5.942, 19.356], [1.234, 4.111, 22.088], [0.111, 9.362, 21.792], [7.891, 5.854, 21.598], [7.886, 9.356, 21.597], [6.613, 2.656, 15.316], [3.896, 9.359, 23.189], [0.78, 4.512, 16.911], [5.364, 5.86, 21.79], [5.05, 7.609, 23.609], [6.914, 4.063, 19.977], [2.638, 9.36, 21.606], [2.218, 4.336, 12.652], [9.399, 5.597, 18.743], [2.55, 8.115, 13.681], [1.394, 0.42, 19.913], [7.856, 7.608, 23.55], [3.82, 0.969, 19.418], [5.002, 7.183, 16.904], [1.233, 7.612, 22.09], [1.837, 6.81, 15.11], [2.605, 0.61, 23.56], [1.046, 8.291, 16.589], [2.326, 6.893, 17.522], [3.901, 5.859, 23.186], [1.902, 7.747, 19.932], [6.485, 4.111, 22.083], [5.107, 9.226, 18.747], [10.296, 7.612, 23.613], [5.052, 4.11, 23.611], [2.608, 7.612, 23.561], [9.545, 2.696, 18.712], [6.193, 0.091, 16.385], [9.144, 9.359, 23.181], [2.641, 5.863, 21.605], [0.114, 2.362, 21.792], [5.36, 9.362, 21.793], [0.15, 10.074, 16.969], [9.146, 2.36, 23.182], [3.051, 9.663, 19.501], [7.667, 2.172, 19.451], [5.047, 0.611, 23.613], [2.511, 3.472, 16.355], [7.854, 0.612, 23.546], [10.294, 0.61, 23.61], [8.132, 6.692, 16.456], [6.529, 0.623, 20.074], [7.857, 4.113, 23.559], [6.714, 7.546, 20.068], [6.477, 0.611, 22.081], [7.888, 2.368, 21.598], [7.184, 9.362, 19.291], [0.117, 5.862, 21.797], [10.299, 4.109, 23.612], [1.25, 4.22, 19.79], [1.231, 0.611, 22.088], [9.146, 5.858, 23.184], [6.86, 5.421, 17.548], [10.089, 6.983, 16.127], [6.48, 7.611, 22.08], [3.953, 8.25, 15.07], [4.805, 9.198, 16.77], [4.414, 5.721, 19.13], [8.584, 1.664, 16.413], [2.639, 2.357, 21.606], [7.61, 5.851, 19.447], [5.362, 2.362, 21.792], [2.332, 2.179, 19.406], [1.139, 1.823, 17.427], [2.821, 9.568, 17.369], [3.973, 4.987, 16.211], [10.422, 4.214, 18.456], [8.315, 3.105, 15.191], [8.611, 0.302, 18.762], [5.116, 5.519, 17.55], [8.91, 4.731, 15.591], [1.59, 0.647, 15.87], [7.652, 6.684, 12.861], [9.834, 1.074, 17.69], [3.185, 6.211, 12.895], [3.434, 6.684, 16.035], [0.77, 1.528, 14.487], [10.198, 5.681, 13.463], [6.471, 2.256, 17.907], [7.971, 7.97, 17.939], [2.89, 6.91, 11.044], [1.614, 4.254, 14.549], [3.181, 3.506, 18.192], [7.433, 7.92, 15.065], [0.202, 5.373, 15.247]]}, "structure_after_r2SCAN": {"cell_angstrom": [10.5, 10.5, 29.0], "elements": "O O O O O O O O Si O Si O O O Si O Si O O Si O Si O O Si Si Si O O O Si O O O Si O Si O O O Si O O O O O O O O Si Si Si Si O Si O O O O Si O O Si O Si O Si O O O Si Si Hf O O Hf Hf O O O O Hf O O O O O Hf O Hf O O O O Hf O O Hf O Hf O Hf O O O O O O Hf O O O O Hf Hf Hf O Hf O O Hf O O O Hf O Hf O O O Hf Hf O O Hf O Hf O O O Hf O Hf O O O Al Al O Al O Ti O Al O Al O O O O Ti O O O Al", "tags": "001010101101101100101000000111100101010101101000101000101111001110101011212122221212212111121121211212122211222212112122112122122122112111121211111111111111111111111", "positions_angstrom": [[5.346, 7.885, 5.706], [6.791, 5.822, 6.107], [1.45, 9.458, 14.854], [0.037, 2.566, 6.922], [2.314, 5.253, 10.821], [3.437, 4.273, 8.341], [8.212, 4.338, 12.136], [1.665, 0.792, 5.954], [5.176, 9.497, 11.75], [7.313, 2.373, 10.3], [1.586, 2.216, 6.716], [7.151, 4.907, 9.973], [10.071, 9.085, 10.541], [2.336, 8.826, 7.452], [8.152, 1.185, 9.608], [1.587, 3.066, 10.024], [7.77, 0.373, 6.554], [4.191, 5.452, 6.082], [5.706, 3.374, 11.895], [1.474, 7.513, 7.929], [3.344, 2.801, 12.527], [8.383, 5.905, 6.376], [7.542, 0.557, 8.15], [5.347, 9.317, 7.902], [9.937, 8.491, 6.166], [5.214, 8.133, 9.017], [2.143, 9.734, 6.091], [0.335, 2.99, 12.081], [6.169, 9.032, 12.935], [3.76, 7.706, 9.685], [9.23, 9.932, 11.648], [5.153, 6.782, 8.101], [8.458, 3.424, 8.241], [9.742, 1.705, 9.772], [2.932, 2.97, 9.156], [3.722, 8.832, 12.093], [5.375, 6.476, 6.504], [4.999, 0.647, 11.763], [8.534, 5.994, 8.001], [1.284, 7.718, 11.936], [9.028, 3.075, 6.743], [8.878, 2.358, 13.695], [9.86, 4.379, 9.956], [8.937, 9.77, 6.255], [9.504, 6.57, 11.063], [9.098, 7.178, 5.629], [3.725, 9.862, 5.65], [1.899, 6.135, 7.149], [8.034, 0.023, 10.74], [8.52, 4.809, 9.111], [7.448, 8.188, 13.439], [2.922, 4.879, 6.91], [5.168, 9.394, 6.274], [10.449, 7.977, 7.62], [10.275, 1.841, 13.214], [0.84, 8.941, 5.387], [5.847, 8.826, 10.365], [10.228, 0.519, 12.282], [8.74, 9.024, 12.887], [0.053, 2.976, 10.413], [6.382, 10.398, 5.841], [2.355, 1.893, 8.102], [0.171, 7.628, 10.753], [4.129, 2.392, 10.041], [6.777, 1.593, 16.406], [8.192, 1.866, 6.046], [4.562, 2.226, 11.608], [2.261, 3.598, 6.118], [1.238, 7.259, 9.541], [8.988, 4.465, 5.891], [8.915, 5.797, 12.428], [7.076, 3.738, 11.144], [3.761, 2.373, 23.113], [3.05, 1.628, 15.796], [2.472, 4.126, 23.483], [2.429, 5.942, 19.277], [1.096, 4.125, 22.014], [-0.026, 9.375, 21.717], [7.753, 5.868, 21.523], [7.748, 9.37, 21.522], [6.554, 2.654, 15.21], [3.758, 9.373, 23.114], [0.687, 4.553, 16.892], [5.227, 5.874, 21.716], [4.912, 7.623, 23.534], [6.778, 4.073, 19.903], [2.5, 9.373, 21.531], [2.194, 4.384, 12.68], [9.257, 5.625, 18.665], [2.487, 8.201, 13.649], [1.272, 0.439, 19.819], [7.718, 7.622, 23.475], [3.7, 0.983, 19.359], [4.914, 7.216, 16.832], [1.095, 7.626, 22.015], [1.773, 6.862, 15.025], [2.467, 0.623, 23.485], [0.954, 8.316, 16.525], [2.241, 6.93, 17.441], [3.764, 5.873, 23.111], [1.782, 7.758, 19.837], [6.347, 4.124, 22.008], [4.995, 9.244, 18.677], [10.158, 7.626, 23.538], [4.914, 4.124, 23.536], [2.47, 7.626, 23.487], [9.43, 2.717, 18.639], [6.124, 0.1, 16.31], [9.006, 9.373, 23.106], [2.503, 5.877, 21.53], [-0.024, 2.375, 21.717], [5.222, 9.375, 21.718], [0.073, 10.096, 16.922], [9.008, 2.374, 23.107], [2.932, 9.668, 19.433], [7.544, 2.191, 19.371], [4.91, 0.624, 23.538], [2.416, 3.502, 16.343], [7.716, 0.626, 23.471], [10.156, 0.624, 23.535], [8.052, 6.703, 16.423], [6.41, 0.642, 19.99], [7.719, 4.126, 23.484], [6.598, 7.565, 19.99], [6.339, 0.625, 22.006], [7.75, 2.382, 21.523], [7.086, 9.384, 19.24], [-0.021, 5.876, 21.722], [10.161, 4.122, 23.537], [1.094, 4.246, 19.742], [1.093, 0.625, 22.013], [9.008, 5.872, 23.109], [6.755, 5.434, 17.477], [10.012, 6.991, 16.074], [6.342, 7.625, 22.005], [3.887, 8.312, 15.008], [4.716, 9.237, 16.714], [4.314, 5.776, 19.057], [8.506, 1.671, 16.34], [2.502, 2.371, 21.531], [7.472, 5.859, 19.39], [5.224, 2.375, 21.718], [2.23, 2.196, 19.372], [1.042, 1.858, 17.36], [2.72, 9.603, 17.291], [3.874, 5.017, 16.152], [10.291, 4.244, 18.41], [8.252, 3.104, 15.119], [8.516, 0.324, 18.708], [5.018, 5.559, 17.481], [8.84, 4.73, 15.524], [1.546, 0.669, 15.862], [7.614, 6.698, 12.808], [9.74, 1.093, 17.635], [3.202, 6.245, 12.859], [3.353, 6.725, 15.967], [0.761, 1.585, 14.458], [10.17, 5.693, 13.419], [6.379, 2.281, 17.805], [7.865, 8.009, 17.861], [2.873, 6.899, 11.06], [1.539, 4.288, 14.543], [3.039, 3.595, 18.191], [7.383, 7.929, 15.02], [0.112, 5.384, 15.222]]}, "run_times": ["melt and quench of 2 cells with the learned potential PET-MAD, 64 runs (165 atoms): 2,324 to 6,083 s each on 4 vCPUs (AMD EPYC, Intel Xeon).", "r²SCAN relaxation, 128 runs (165 atoms): 109 to 715 s each on 16 vCPUs (AMD EPYC, Intel Xeon).", "HSE06 single point, 4 runs (165 atoms): 461 to 932 s each on 16 vCPUs (AMD EPYC, Intel Xeon)."]}